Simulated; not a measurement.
{"formula": "PbTiO3", "space_group": "P4mm", "property": "a dopant's or impurity's charge states, levels and formation energy", "of": {"defect": "Ta on Pb's site"}, "series": ["Guests on Pb's site in PbTiO3 (P4mm)", "Ta on Pb's site in different crystals"], "results": {"r²SCAN": {"method": {"name": "r²SCAN supercell at one k-point, searched from several starting structures in PBEsol, corrected for its size, and set against HSE06's band edges, with the energies of the states that are stable or nearly so from a larger supercell of 115 atoms", "program": "VASP 6.6.1 for the supercells and the alignment of the band edges, and our DFT code for the host's permittivities, gap in HSE06 and competing phases, with our own scripts for the search, the relaxations and the size correction", "known_error": "As it's run here, against 33 measured levels of 4d and 5d metals on a site (21 in Si or Ge), this method was 0.18 eV off on average, or 14% of the gap (35% at worst), and mostly too high, where guessing mid-gap is 26% off. Any that it didn't find in the gap (5) count as at its edge. That passed our mark. The tests of the method as it's run here weren't blind: the calculation, and our rules for which values count, were refined after results on those cases had been seen, though nothing was fitted to them. Formation energies were checked only for 8 interstitial 3d metals in Si, and were 0.43 eV (16%) from measured ones on average, and mostly too low.", "formation_energies": "They are VASP's, all lowered by 0.10 eV, which is our DFT code's difference from it on single points at a charge of +3, each with its own elements. That is because VASP's PAW files here are lighter."}, "values": {"host_band_gap_in_HSE06_eV": 3.06, "stable_charges": [3, 2, 1], "further_charges_may_be_stable": true, "transition_levels": [{"charges": "+3/+2", "rests_on": "the carrier's orbital in the distorted cell without it, which avoids self-interaction", "above_valence_band_eV": 2.58, "below_conduction_band_eV": 0.48, "kind": "electron localised at the defect"}, {"charges": "+2/+1", "above_valence_band_eV": null, "below_conduction_band_eV": null}], "formation_energy_with_fermi_level_at_valence_band_top_eV": {"+3": -3.18, "+2": -0.6, "+1": null}, "formation_energy_with_fermi_level_in_mid_gap_eV": 1.41, "growth_for_these_energies": {"favours_the_defect": "most", "chemical_potentials_from_elements_at_0_K_eV": {"Ta": -4.48, "Pb": 0.0}, "in_equilibrium_with": ["elemental Pb", "solid Pb₄Ti₂Ta₂O₁₃ (structure by analogy)", "solid PbTi₃O₇ from the Materials Project"]}, "unpaired_electrons": {"+3": 0, "+2": 1}, "capture_of_a_carrier": {"charge_before": 2, "captures": "hole", "zero_phonon_line_eV": 2.58, "relaxation_energy_eV": 0.63, "mean_phonon_energy_meV": 71, "huang_rhys_factor": 8.9, "classical_barrier_to_nonradiative_capture_eV": 1.49, "emission_peak_if_radiative_eV": 1.94, "emission_width_at_300_K_eV": 0.53}}, "bader_charges": {"method": "Bader's partition of r²SCAN's density in our DFT code, on VASP's structures and spins, in units of e. They are usually much smaller than formal charges.", "by_the_cell's_charge": {"+3": {"guest": 3.08, "atom_that_it_replaces": 1.43, "nearest_neighbours": [{"element": "O", "count": 8, "mean_charge": -1.21, "in_the_perfect_crystal": -1.22}]}}}, "second_code": {"method": "Our DFT code repeated the stable states in r²SCAN as single points on VASP's structures and spins, with its own PAW files and its own energies of the elements. It then searched each for a lower electronic state, with the spin free and the atoms held. The structures, the band edges, any change in a larger supercell and any hydrogen-like estimate are taken from the first calculation, so those aren't checked. For a localised carrier only the closed shell at its structure was repeated, since its energy is taken from that.", "levels_above_valence_band": {"(+3/+2)": {"VASP_eV": 2.58, "dft_eV": 2.62, "difference_as_percent_of_the_gap": 1.5}}, "formation_energy_from_the_elements_in_mid_gap": {"VASP_eV": -2.98, "dft_eV": -3.08, "difference_as_percent": -3.3}, "search_by_charge": {"+3": "It found no state more than 0.05 eV lower."}}}, "HSE06": {"method": {"name": "HSE06 supercell at one k-point, with the atoms relaxed from where r²SCAN left them after a search in PBEsol, and corrected for its size, with r²SCAN's changes of energy in a larger supercell of 115 atoms", "program": "Our DFT code, after the semilocal runs in VASP 6.6.1, with our own scripts for the search, the relaxations and the size correction", "known_error": "As it's run here, against 33 measured levels of 4d and 5d metals on a site (21 in Si or Ge), this method was 0.12 eV off on average, or 10% of the gap (32% at worst), and mostly too high, where guessing mid-gap is 26% off. Any that it didn't find in the gap (6) count as at its edge. That passed our mark. The tests of the method as it's run here weren't blind: the calculation, and our rules for which values count, were refined after results on those cases had been seen, though nothing was fitted to them."}, "values": {"host_band_gap_eV": 3.12, "stable_charges": null, "transition_levels": [{"charges": "+3/+2", "above_valence_band_eV": 2.52, "below_conduction_band_eV": 0.59}, {"charges": "+2/+1", "above_valence_band_eV": null, "below_conduction_band_eV": null}, {"charges": "+1/0", "above_valence_band_eV": null, "below_conduction_band_eV": null}], "capture_of_a_carrier": {"charge_before": 2, "captures": "hole", "zero_phonon_line_eV": 2.52, "relaxation_energy_eV": 0.8, "mean_phonon_energy_meV": 72, "huang_rhys_factor": 11.2, "classical_barrier_to_nonradiative_capture_eV": 0.92, "emission_peak_if_radiative_eV": 1.72, "emission_width_at_300_K_eV": 0.6}}}, "DD-RSH-CAM": {"method": {"name": "DD-RSH-CAM supercell at one k-point, with the atoms relaxed from where r²SCAN left them after a search in PBEsol, and corrected for its size, with r²SCAN's changes of energy in a larger supercell of 115 atoms", "program": "Our DFT code, after the semilocal runs in VASP 6.6.1, with our own scripts for the search, the relaxations and the size correction", "known_error": "As it's run here, against 31 measured levels of 4d and 5d metals on a site (21 in Si or Ge), this method was 0.17 eV off on average, or 13% of the gap (32% at worst), and mostly too high, where guessing mid-gap is 25% off. Any that it didn't find in the gap (6) count as at its edge. That passed our mark. It gave no value for 2 more. The tests of the method as it's run here weren't blind: the calculation, and our rules for which values count, were refined after results on those cases had been seen, though nothing was fitted to them."}, "values": {"host_band_gap_eV": 3.86, "stable_charges": null, "transition_levels": [{"charges": "+3/+2", "above_valence_band_eV": 2.7, "below_conduction_band_eV": 1.16}, {"charges": "+2/+1", "above_valence_band_eV": null, "below_conduction_band_eV": null}, {"charges": "+1/0", "above_valence_band_eV": null, "below_conduction_band_eV": null}], "capture_of_a_carrier": {"charge_before": 2, "captures": "hole", "zero_phonon_line_eV": 2.7, "relaxation_energy_eV": 0.89, "mean_phonon_energy_meV": 73, "huang_rhys_factor": 12.2, "classical_barrier_to_nonradiative_capture_eV": 0.93, "emission_peak_if_radiative_eV": 1.82, "emission_width_at_300_K_eV": 0.63}}}}, "agreement": "This defect has no settled list of stable charges in HSE06 or DD-RSH-CAM, so the functionals aren't compared on those, or on whether it has donor or acceptor levels. The one level that can be compared is (+3/+2): r²SCAN, HSE06 and DD-RSH-CAM put it 84%, 81% and 70% of the way up their gaps, and differ by 14% of the gap. Levels that aren't settled in r²SCAN, HSE06 and DD-RSH-CAM are left out of this comparison, and may differ more. These results aren't independent: the hybrids start from r²SCAN's structures and spins, or from each other's, and try no other charge, and r²SCAN takes HSE06's band edges.", "formation_energy_from_the_elements_in_mid_gap": {"about": "The guest comes from its element at 0 K, and any atom that it replaces returns to its own, so no compound limits their chemical potentials. The Fermi level is in the middle of HSE06's gap, and each method has its own lowest charge there. The elements have r²SCAN's structures and magnetic orders in each method, but for weak moments and moves worth under 0.05 eV, and any change that r²SCAN found in a larger supercell is added in each. Unless it's noted otherwise, the r²SCAN and rev-vdW-DF2 values are VASP's, shifted by our DFT code's difference from it on single points in r²SCAN. The HSE06 value comes from the same code and supercells as its levels, with no dispersion forces. The rev-vdW-DF2 value comes from single points in VASP on r²SCAN's structures and spins, at each charge within 0.5 eV of the lowest in r²SCAN. HSE06's and rev-vdW-DF2's formation energies haven't been checked against measurements.", "r²SCAN": {"program": "VASP, shifted towards our DFT code", "charge": 3, "energy_eV": -3.08}, "HSE06": {"no_value": "It isn't settled in this method."}, "rev-vdW-DF2": {"program": "VASP, shifted towards our DFT code", "charge": 3, "energy_eV": -2.73}, "agreement": {"on_the_sign": "they agree", "spread_eV": 0.35, "spread_as_percent_of_the_mean_size": 12}}, "explaining_quantities": {"about": "These are for the first supercell, and the charges that came out stable, except those whose energy is only an estimate. Each functional relaxes from the last one's structure, and stops once it's predicted to gain under 8 meV more (16 in r²SCAN, after its first step), so distances may be a few hundredths of an Å off its own minimum, or still the last one's. One k-point can split bonds that should be equal, by as much as 6% for a soft centre in a narrow gap, and so a splitting of that size doesn't show a real distortion. A guest's move off its site may be false too. Orbitals are Kohn–Sham ones at the supercell's one k-point, which misses the band edges, and count from that functional's own valence-band top with no correction for the cell's charge, so they aren't transition levels. The nearest atoms needn't all be bonded.", "host_band_edges_on_r²SCAN's_structure_with_the_mean_potentials_aligned": {"r²SCAN": {"valence_band_top_eV": 0.0, "conduction_band_bottom_eV": 2.14}, "HSE06": {"valence_band_top_eV": -0.37, "conduction_band_bottom_eV": 2.69}}, "host_static_permittivity_in_r²SCAN_principal_values": [16.8, 52.2, 52.2], "r²SCAN": {"moments_and_shares": "within VASP's atomic spheres", "nearest_atoms_of_the_replaced_atom_Å": {"O": [2.48, 2.49, 2.49, 2.49, 2.8, 2.8, 2.81, 2.81]}, "by_charge": {"+3": {"nearest_atoms_Å": {"O": [2.08, 2.09, 2.11, 2.11, 2.18, 2.21, 2.22, 2.23]}, "guest_off_its_site_Å": 0.28, "largest_move_of_a_host_atom_Å": 0.83, "the_cell's_moment_μB": 0, "highest_filled_orbital": {"eV": -0.64, "percent_on_the_guest": 0}, "lowest_empty_orbital": {"eV": 2.02, "percent_on_the_guest": 0}}, "+2": {"nearest_atoms_Å": {"O": [2.12, 2.13, 2.14, 2.14, 2.27, 2.3, 2.3, 2.31]}, "guest_off_its_site_Å": 0.29, "largest_move_of_a_host_atom_Å": 0.69, "percent_of_the_trapped_carrier_on_the_guest": 76}}}, "HSE06": {"moments_and_shares": "Hirshfeld's and Voronoi's, in our DFT code", "nearest_atoms_of_the_replaced_atom_Å": {"O": [2.46, 2.46, 2.46, 2.46, 2.82, 2.82, 2.82, 2.82]}, "by_charge": {"+3": {"is_settled": false, "nearest_atoms_Å": {"O": [2.04, 2.06, 2.07, 2.08, 2.21, 2.24, 2.25, 2.27]}, "guest_off_its_site_Å": 0.27, "largest_move_of_a_host_atom_Å": 0.81, "the_cell's_moment_μB": 0, "highest_filled_orbital": {"eV": -0.67, "percent_on_the_guest": 0}, "lowest_empty_orbital": {"eV": 3.06, "percent_on_the_guest": 0}}, "+2": {"is_settled": false, "nearest_atoms_Å": {"O": [2.11, 2.12, 2.13, 2.13, 2.31, 2.33, 2.34, 2.35]}, "guest_off_its_site_Å": 0.26, "largest_move_of_a_host_atom_Å": 0.67, "the_cell's_moment_μB": 1, "moment_on_the_guest_μB": 0.76, "highest_filled_orbital": {"eV": 2.03, "percent_on_the_guest": 64}, "lowest_empty_orbital": {"eV": 3.08, "percent_on_the_guest": 0}}}}, "DD-RSH-CAM": {"moments_and_shares": "Hirshfeld's and Voronoi's, in our DFT code", "nearest_atoms_of_the_replaced_atom_Å": {"O": [2.45, 2.45, 2.45, 2.45, 2.83, 2.83, 2.83, 2.83]}, "by_charge": {"+3": {"is_settled": false, "nearest_atoms_Å": {"O": [2.03, 2.05, 2.07, 2.07, 2.22, 2.25, 2.26, 2.28]}, "guest_off_its_site_Å": 0.27, "largest_move_of_a_host_atom_Å": 0.8, "the_cell's_moment_μB": 0, "highest_filled_orbital": {"eV": -0.66, "percent_on_the_guest": 0}, "lowest_empty_orbital": {"eV": 3.76, "percent_on_the_guest": 46}}, "+2": {"is_settled": false, "nearest_atoms_Å": {"O": [2.11, 2.11, 2.12, 2.13, 2.32, 2.34, 2.35, 2.36]}, "guest_off_its_site_Å": 0.25, "largest_move_of_a_host_atom_Å": 0.66, "the_cell's_moment_μB": 1, "moment_on_the_guest_μB": 0.78, "highest_filled_orbital": {"eV": 1.86, "percent_on_the_guest": 66}, "lowest_empty_orbital": {"eV": 3.81, "percent_on_the_guest": 0}}}}}, "structure": {"host": {"relaxed_in": "r²SCAN", "relaxed_by": "our DFT code", "cell": {"a": 3.842, "c": 4.483}, "sites": [["Pb", "1a", 0, 0, 0], ["Ti", "1b", 0.5, 0.5, 0.4515], ["O", "1b", 0.5, 0.5, 0.8398], ["O", "2c", 0.5, 0, 0.3487]], "starting_structure": "a measured one from the Crystallography Open Database"}, "defect_in_r²SCAN": {"supercell_vectors_Å": [[7.685, -3.842, 4.483], [3.842, 7.685, -4.483], [-3.842, 7.685, 4.483]], "the_16_nearest_atoms_from_the_guest_by_charge_Å": {"+3": [["O", -1.72, 0.01, 1.16], ["O", 1.73, -0.01, 1.18], ["O", 0.0, -1.75, 1.17], ["O", 0.0, 1.77, 1.15], ["O", -1.33, -1.33, -1.11], ["O", 1.38, 1.36, -1.06], ["O", 1.38, -1.36, -1.08], ["O", -1.35, 1.39, -1.11], ["Ti", 1.93, 1.94, 1.75], ["Ti", -1.91, -1.95, 1.81], ["Ti", -1.92, 1.98, 1.77], ["Ti", 1.95, -1.93, 1.8], ["Ti", 1.83, -1.78, -2.76], ["Ti", -1.79, -1.78, -2.79], ["Ti", 1.85, 1.82, -2.73], ["Ti", -1.77, 1.84, -2.8]], "+2": [["O", -1.76, 0.01, 1.18], ["O", 1.76, -0.01, 1.2], ["O", -0.01, 1.79, 1.17], ["O", -0.01, -1.78, 1.19], ["O", -1.42, -1.42, -1.06], ["O", 1.46, 1.45, -1.02], ["O", 1.46, -1.45, -1.04], ["O", -1.43, 1.46, -1.07], ["Ti", 1.92, 1.93, 1.73], ["Ti", -1.92, -1.94, 1.79], ["Ti", -1.92, 1.96, 1.76], ["Ti", 1.94, -1.92, 1.79], ["Ti", 1.84, -1.8, -2.74], ["Ti", -1.81, -1.8, -2.76], ["Ti", 1.85, 1.83, -2.72], ["Ti", -1.79, 1.84, -2.77]]}}}, "notes": {"on all the methods": ["Charges from +3 to +1 were calculated, in a supercell of 60 atoms whose images lie 9.7 Å apart. There, at one mean-value k-point, away from Γ, VASP relaxed 22 defect structures with PBEsol, and then, with r²SCAN, the best at each charge that the defect held. A relaxation stops, often at its first step in the second functional, once it is predicted to gain under 4 meV more in the first or 8 meV in the second (16 after its first step), and that gain is counted. One that runs out of steps may have up to 50 meV left. The size correction (after Kumagai and Oba) uses a static permittivity of 17 to 52 by axis. Of the structures in PBEsol, 12 began from random distortions, at a charge of +3. Where PBEsol left other forms near the best there, the lowest few were relaxed in r²SCAN too. That stage found no clearly lower state that is counted.", "Only the nearest neighbours are listed, so longer bonds may be left out.", "Every value leaves out spin–orbit coupling, which in r²SCAN narrows the host's gap by 0.02 eV (1%). It is strong in the 5d shell of Ta, so any level or spin that involves that shell is less sure.", "The host was relaxed with its symmetry kept. On a coarser k-mesh that both codes took, VASP's gap with the supercell's PAW files differs from our DFT code's in HSE06 by −0.065 eV (−2.1%), and in DD-RSH-CAM by −0.062 eV (−1.7%). The conduction-band bottom is set by our DFT code's gap, so depths below it from VASP's cells would change by as much against VASP's own.", "DD-RSH-CAM's share of exact exchange comes from the electronic permittivity in r²SCAN, and wasn't made self-consistent. Fitted to the screening in the random-phase approximation on r²SCAN's bands, its inverse range is 1.40 Å⁻¹.", "The search can still miss a lower structure. In 91 settled defects of a random sample, twelve further random starting structures at each charge that they held lowered the least energy at some Fermi level by over 0.1 eV in 11, in r²SCAN's first supercell. The median of those falls was 0.4 eV (17% of the gap), and the largest 1.9 eV. Counting unstable charges too, 27 of 424 states fell by over 0.1 eV. This record's values include no such further random structures.", "To scale any error here, 0.1 eV is 3.3% of this crystal's gap in HSE06. The tests and other runs of ours that the methods' notes cite mostly used earlier builds of the programs."], "on r²SCAN": ["Aligned by the mean electrostatic potential, HSE06's valence-band top lies 0.37 eV below r²SCAN's, and its conduction-band bottom 0.55 eV above r²SCAN's, whose gap is 2.14 eV with the supercell's settings. Unless it is said below, a deep level stays put while those edges move, so its depth changes by that edge's shift.", "With r²SCAN, VASP also relaxed the states that are stable or nearly so in a larger supercell, of 115 atoms whose images lie 12.2 Å apart, and corrected them likewise. That changed their energies by −0.41 eV at +3 and −0.28 eV at +2 with the electron trapped. The results include those changes, while the structures are the first cell's. Any other charge takes the change of the nearest one that was repeated without a trapped carrier. Counting from the valence-band top, the first cell alone gave (+3/+2) at 2.45 eV; (+2/+1) not settled; (+1/0) not settled. A still larger cell might move (+3/+2) and the formation energy by up to as much again, either way.", "At the level (+3/+2) the electron is localised on a single Ta (one with 8 O neighbours). Its energy is taken from the orbital that it fills, in the distorted cell with that orbital empty, since r²SCAN would spread it out, and moves with the conduction-band bottom from r²SCAN to HSE06. The level (+2/+1) isn't given: a further electron may well be held like the one before it, but this method can't show how deeply. It isn't known whether the defect can turn negative.", "At a charge of +3, it has 8 O at 2.08 to 2.23 Å, where Pb had 8 O at 2.48 to 2.81 Å, and lies 0.3 Å off the site, and 4 O atoms have moved 0.8 Å towards the defect's site. At a charge of +2 the defect has the localised electron. 76% of its orbital is on one Ta. The Ta's 8 bonds to O, of 2.08 to 2.23 Å, lengthen by between 0.03 and 0.09 Å.", "At a charge of +2 the defect can capture a hole from the valence-band top, which frees 2.58 eV. The atoms then move, by 1.8 amu^½ Å in mass-weighted distance, and give 0.63 eV to phonons, so the emission peaks at 1.94 eV. That relaxation includes its change of +0.05 eV from the first supercell to the larger one in r²SCAN, since that cell changed the two charges' energies unequally. Of the first supercell's 0.58 eV, 0.26 eV is the correction for the cell's size, mostly for the ions' polarisation beyond it. The motion and its forces are only those within the cell. By the forces that set off that motion, the phonons' mean energy is 71 meV, and so the Huang–Rhys factor is 8.9. That makes the band 0.50 eV wide at half its height in the cold, and 0.53 eV at 300 K. The two states' parabolas cross 1.5 eV up, which is the classical barrier to capture without light. Any error in HSE06's gap passes into these energies. Stiff modes rule the phonons' mean energy, so the Huang–Rhys factor is a lower bound. This isn't the light of a transition within Ta's own d or f shells, which wasn't calculated. In our tests of an earlier version of this method in GaN, emission peaks were 0.15 to 0.9 eV too low, or 4 to 26% of its gap.", "Where Ta has a partly filled d or f shell, its levels are less sure, since r²SCAN misplaces such a shell.", "Whether a charge more negative than +1 is stable isn't known, since that turns on an energy that this method can't give.", "These numbers aren't settled, and are only for information. With the Fermi level at the valence-band top, the formation energy came out at 2.41 eV or less at a charge of +1 and 5.46 eV or less at 0. A bound isn't a run's energy, but that of the next charge with a weakly bound carrier added.", "O₂ is taken as no richer than at 1000 K and 1 bar, and all else is at 0 K. With the Fermi level less than 1.06 eV above the valence-band top its energy is below zero, so it would form until it had pushed the Fermi level back.", "In such a compound of Pb and Ti, HSE06's gap may be too wide as well as too narrow, and the levels' depths err with it. The edges' error also passes into the formation energies of charged states, and of those with a shallow or localised carrier.", "The chemical potentials rest on energies at 0 K in r²SCAN, by our DFT code, of the elements, the host and any competing phases, each relaxed within its symmetry and searched for lower magnetic states in small cells. Those phases were picked from lists of known and predicted crystals by earlier calculations and learned potentials' estimates, so one may have been missed. Unmeasured cells that seem to be only the host with a little of the guest weren't counted.", "The potentials depend on a compound of which our lists have no measured structure. If it isn't really so stable, the defect would usually cost less."], "on HSE06": ["Our DFT code then relaxed the perfect cell and two of the defect's structures in HSE06, on the same lattice. The perfect cell's atoms moved by up to 0.04 Å, which gained 0.22 eV, and the defect's structures were given the same moves beforehand. The valence-band top and the gap of 3.12 eV are HSE06's by our DFT code for the crystal's own cell, whose atoms were relaxed likewise, but on a k-mesh and with its symmetry kept. That widened the gap by 0.06 eV.", "At each structure's end our DFT code searched for a lower electronic state, with the net spin free. The atoms were held in that search, so it can miss a state that is lower only once they have moved. For the states that count it found none more than 0.03 eV lower.", "With r²SCAN, VASP also relaxed the states that are stable or nearly so in a larger supercell, of 115 atoms whose images lie 12.2 Å apart, and corrected them likewise. That changed their energies by −0.41 eV at +3 and −0.28 eV at +2. HSE06 wasn't run in that cell, and its energies at those charges are given the same changes. A still larger cell might move a level by up to as much again, either way. Any other charge takes the change of the nearest one that was repeated without a trapped carrier. Where its own electron is spread and not trapped, that state takes the change of the one without it.", "As the Fermi level rises through the gap, the defect's charge seems to go from +3 to +2, then +1, then 0. (+3/+2) lies 2.52 eV above the valence-band top and 0.59 eV below the conduction-band bottom. (+2/+1) isn't settled: at a charge of +1, a further electron may well be held like the one before it, but this method can't show by how much. (+1/0) isn't settled: at a charge of +1, a further electron may well be held like the one before it, but this method can't show by how much. It isn't known whether the defect can turn negative.", "Counting from the valence-band top, the study from r²SCAN's energies, in HSE06's gap of 3.06 eV on r²SCAN's structure, has (+3/+2) at 2.58 eV; (+2/+1) not settled; (+1/0) not settled. That study's energy at a charge of +2 isn't plain r²SCAN's, whose self-interaction tends to spread a carrier. The trapped electron's energy is taken from its orbital, as calculated in the same structure without that carrier. Not all of that study's levels are settled.", "At a charge of +3, it has 8 O at 2.04 to 2.27 Å, where Pb had 8 O at 2.45 to 2.83 Å, and lies 0.3 Å off the site, and 4 O atoms have moved 0.8 Å towards the defect's site. At a charge of +2, with one unpaired electron and 76% of the atoms' spin on one Ta, it has 8 O at 2.11 to 2.35 Å, where Pb had 8 O at 2.45 to 2.83 Å, and lies 0.3 Å off the site.", "The defect's own relaxation in HSE06 gained 0.05 eV at +3 and 0.03 eV at +2. With self-interaction taken out, the study in r²SCAN traps an electron 0.48 eV from the conduction-band bottom, at a charge of +2. Methods can differ by half an eV or more on such a carrier, even on one structure.", "At a charge of +2 the defect can capture a hole from the valence-band top, which frees 2.52 eV. The atoms then move, by 1.8 amu^½ Å in mass-weighted distance, and give 0.80 eV to phonons, so the emission peaks at 1.72 eV. That relaxation includes its change of +0.05 eV from the first supercell to the larger one in r²SCAN, since that cell changed the two charges' energies unequally. Of the first supercell's 0.75 eV, 0.30 eV is the correction for the cell's size, mostly for the ions' polarisation beyond it. The motion and its forces are only those within the cell. By the forces that set off that motion, the phonons' mean energy is 72 meV, and so the Huang–Rhys factor is 11. That makes the band 0.56 eV wide at half its height in the cold, and 0.60 eV at 300 K. The two states' parabolas cross 0.92 eV up, which is the classical barrier to capture without light. Any error in HSE06's gap passes into these energies. Stiff modes rule the phonons' mean energy, so the Huang–Rhys factor is a lower bound. This isn't the light of a transition within Ta's own d or f shells, which wasn't calculated. This hybrid's light, as it's calculated here, wasn't checked against measurement.", "Where Ta has a partly filled d or f shell, its levels are less sure, since its starting structures and spins come from semilocal functionals, and a hybrid too can misplace such a shell.", "In such a compound of Pb and Ti, HSE06's gap may be too wide as well as too narrow, and the levels' depths err with it."], "on DD-RSH-CAM": ["Our DFT code then relaxed the perfect cell and two of the defect's structures in DD-RSH-CAM, on the same lattice. The perfect cell's atoms moved by up to 0.05 Å, which gained 0.43 eV, and the defect's structures were given the same moves beforehand. The valence-band top and the gap of 3.86 eV are DD-RSH-CAM's by our DFT code for the crystal's own cell, whose atoms were relaxed likewise, but on a k-mesh and with its symmetry kept. That widened the gap by 0.10 eV. DD-RSH-CAM's share of exact exchange falls from 100% at short range to 17% at long range, which is the inverse of the crystal's electronic permittivity, and is half way between at 0.3 Å. Where a band edge is made of d levels whose shell isn't full, DD-RSH-CAM's gap can be far too wide: by 1 to 3 eV in the monoxides from MnO to NiO (Liu et al., 2020, J. Phys.: Condens. Matter 32, 015502). In our tests it is 0.7 eV too wide in TiO₂, whose shell is empty, and in LiCoO₂, whose cobalt has no moment, it is 6.5 eV where HSE06 gives 4.2.", "At each structure's end our DFT code searched for a lower electronic state, with the net spin free. The atoms were held in that search, so it can miss a state that is lower only once they have moved. For the states that count it found none more than 0.03 eV lower.", "With r²SCAN, VASP also relaxed the states that are stable or nearly so in a larger supercell, of 115 atoms whose images lie 12.2 Å apart, and corrected them likewise. That changed their energies by −0.41 eV at +3 and −0.28 eV at +2. DD-RSH-CAM wasn't run in that cell, and its energies at those charges are given the same changes. A still larger cell might move a level by up to as much again, either way. Any other charge takes the change of the nearest one that was repeated without a trapped carrier. Where its own electron is spread and not trapped, that state takes the change of the one without it.", "As the Fermi level rises through the gap, the defect's charge seems to go from +3 to +2, then +1, then 0. (+3/+2) lies 2.70 eV above the valence-band top and 1.16 eV below the conduction-band bottom. (+2/+1) isn't settled: at a charge of +1, a further electron may well be held like the one before it, but this method can't show by how much. (+1/0) isn't settled: at a charge of +1, a further electron may well be held like the one before it, but this method can't show by how much. It isn't known whether the defect can turn negative.", "Counting from the valence-band top, the study from r²SCAN's energies, in HSE06's gap of 3.1 eV, has (+3/+2) at 2.58 eV; (+2/+1) not settled; (+1/0) not settled. That puts (+3/+2) 0.48 eV below HSE06's conduction-band bottom. That study's energy at a charge of +2 isn't plain r²SCAN's, whose self-interaction tends to spread a carrier. The trapped electron's energy is taken from its orbital, as calculated in the same structure without that carrier. Not all of that study's levels are settled.", "At a charge of +3, it has 8 O at 2.03 to 2.28 Å, where Pb had 8 O at 2.44 to 2.84 Å, and lies 0.3 Å off the site, and 4 O atoms have moved 0.8 Å towards the defect's site. At a charge of +2, with one unpaired electron and 78% of the atoms' spin on one Ta, it has 8 O at 2.11 to 2.36 Å, where Pb had 8 O at 2.44 to 2.84 Å, and lies 0.3 Å off the site.", "The defect's own relaxation in DD-RSH-CAM gained 0.10 eV at +3 and 0.06 eV at +2. With self-interaction taken out, the study in r²SCAN traps an electron 0.48 eV from the conduction-band bottom, at a charge of +2. Methods can differ by half an eV or more on such a carrier, even on one structure.", "At a charge of +2 the defect can capture a hole from the valence-band top, which frees 2.70 eV. The atoms then move, by 1.9 amu^½ Å in mass-weighted distance, and give 0.89 eV to phonons, so the emission peaks at 1.82 eV. That relaxation includes its change of +0.05 eV from the first supercell to the larger one in r²SCAN, since that cell changed the two charges' energies unequally. Of the first supercell's 0.84 eV, 0.30 eV is the correction for the cell's size, mostly for the ions' polarisation beyond it. The motion and its forces are only those within the cell. By the forces that set off that motion, the phonons' mean energy is 73 meV, and so the Huang–Rhys factor is 12. That makes the band 0.60 eV wide at half its height in the cold, and 0.63 eV at 300 K. The two states' parabolas cross 0.93 eV up, which is the classical barrier to capture without light. Any error in DD-RSH-CAM's gap passes into these energies. Stiff modes rule the phonons' mean energy, so the Huang–Rhys factor is a lower bound. This isn't the light of a transition within Ta's own d or f shells, which wasn't calculated. This hybrid's light, as it's calculated here, wasn't checked against measurement.", "Where Ta has a partly filled d or f shell, its levels are less sure, since its starting structures and spins come from semilocal functionals, and a hybrid too can misplace such a shell."]}, "run_times": ["HSE06 single point, with a search for lower states, in our DFT code, 2 runs (60 atoms): 95 to 396 s each on 8 vCPUs (AMD EPYC).", "HSE06 relaxation, with a search for lower states, in our DFT code, 3 runs (60 atoms): 192 to 762 s each on 8 vCPUs (AMD EPYC, Intel Xeon).", "HSE06 band edges of the host in our DFT code (5 atoms): 8 s on 16 vCPUs (AMD EPYC).", "HSE06 relaxation of the host's own cell in our DFT code (5 atoms): 46 s on 8 vCPUs (Intel Xeon).", "HSE06 band edges of the host in our DFT code (5 atoms): 23 s on 8 vCPUs (Intel Xeon).", "DD-RSH-CAM single point, with a search for lower states, in our DFT code, 2 runs (60 atoms): 317 to 433 s each on 8 vCPUs (AMD EPYC, Intel Xeon).", "DD-RSH-CAM relaxation, with a search for lower states, in our DFT code, 3 runs (60 atoms): 430 to 742 s each on 8 vCPUs (AMD EPYC).", "DD-RSH-CAM band edges of the host in our DFT code (5 atoms): 13 s on 16 vCPUs (AMD EPYC).", "DD-RSH-CAM relaxation of the host's own cell in our DFT code (5 atoms): 74 s on 8 vCPUs (Intel Xeon).", "DD-RSH-CAM band edges of the host in our DFT code (5 atoms): 29 s on 8 vCPUs (AMD EPYC).", "HSE06 single point of a reference in our DFT code, 2 runs (1 atoms): 18 to 27 s each on 8 vCPUs (AMD EPYC).", "r²SCAN single point, with a search for lower states, in our DFT code, 3 runs (60 atoms): 35 to 85 s each on 8 vCPUs (AMD EPYC, Intel Xeon).", "r²SCAN single point of a reference in our DFT code, 2 runs (1 atoms): 4 s each on 8 vCPUs (AMD EPYC)."]}